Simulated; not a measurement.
{"formula": "Na2LiCe3S6", "space_group": "C2/m", "property": "magnetic ordering temperature, exchange couplings and magnons", "method": {"name": "r²SCAN fit to collinear orders' energies, with a classical Monte Carlo", "program": "The DFT code and UppASD 6.0.2", "known_error": "Our tests had too few crystals with such spins to give its error."}, "notes": ["These values belong to the calculated collinear order, which may well not be the real one, and another order would have others.", "The Curie–Weiss temperature is much rougher than an ordering temperature, and can have the wrong sign where couplings compete.", "With the same couplings, quantum spins S would have mean-field and Curie–Weiss temperatures (S + 1)/S times as large as these classical ones.", "An element's sites are numbered as they come in the structure.", "The remaining notes are on the crystal's structure and ground state.", "r²SCAN leaves the 4f electron of trivalent Ce at the Fermi level, which can make an insulator a metal. A partly filled 4f shell has several states in r²SCAN, and a calculation can end in one that is up to 0.1 eV per atom above the lowest.", "Beside the open 4f shell of trivalent Ce, Eu or Yb, the gap in r²SCAN usually opens at the 4f levels, and was 4 to 8 times too narrow in our tests on five oxides.", "r²SCAN can choose the wrong magnetic order, or give one to a crystal that really has none."], "caution": "Some of these results are doubtful; see the notes after them.", "structure": {"cell": {"a": 7.193, "b": 12.457, "c": 6.91, "beta": 110.31}, "sites": [["Na", "4g", 0, 0.3335, 0], ["Li", "2a", 0, 0, 0], ["Ce", "2d", 0, 0.5, 0.5], ["Ce", "4h", 0, 0.1669, 0.5], ["S", "4i", 0.2427, 0, 0.741], ["S", "8j", 0.2492, 0.3354, 0.7412]], "relaxed_in": "r²SCAN", "starting_structure": "a calculated one from the Alexandria database"}, "values": {"curie_temperature_K": null}, "ground_state": {"method": "r²SCAN", "program": "dft", "energy_above_hull_meV_per_atom": 19, "magnetic_order": "ferromagnetic", "kind_of_order_is_decided_in_this_method": false}, "notes_on_the_results": {"notes": ["Those differ slightly, which adds to the error of any difference between the runs, and can by itself fail a check.", "The fit is too poor for any of the figures below to be given as a value. Such a misfit comes from couplings of more than two spins, from orbitals that are filled differently in different orders, or from longer couplings than could be fitted.", "The couplings are from the energies of collinear orders, with the relaxed crystal held. 32 runs were made, in cells of up to 24 atoms, of which 4 are left out, for moments that changed their sizes or directions. The k-meshes have 32 to 80 points.", "They are fitted to E = −Σ J e·e over pairs of unit vectors, so a positive J favours parallel spins. There are 7 couplings, out to 6.9 Å, which take in those of longer bonds. Of the couplings, 6 are too small to tell from none, and taken as none. The fit has no separate term for one bond within that reach, at 6.91 Å, so its coupling is either missing or taken in by others. The fit misses the energies by 8.2 meV per spin, where those energies span 47 meV per spin. The spins are Ce1 1.0 and Ce2 1.0 μB, by the orders' net moments. Spin–orbit coupling is left out, and the functional describes the f moments of Ce badly, so what follows may be far from the truth.", "The chief couplings in meV, each with the first atom's number of such neighbours: Ce2–Ce2 +6.42 (2 at 4.15 Å).", "All of one atom's couplings add up to: Ce1 0.00, Ce2 +12.8 meV.", "In the model this order is stable against every small turn, so no spiral, canting or other order lies lower.", "In a classical Monte Carlo (UppASD) it orders at 1.3 K, against 50 K in mean field. Its couplings of over a twentieth of the strongest join the spins only into chains. The Monte Carlo's figure then rests on what little holds the order together, and on the shape of the sample that was simulated, so it isn't given as a value. Whether and where the real crystal orders would also depend on quantum fluctuations and on the anisotropy, which is left out. The Curie–Weiss temperature is +33 K for these classical spins.", "Magnons, by UppASD's linear spin-wave theory without anisotropy: their band is 51 meV wide, and some spins twist almost freely, at least in one direction, so no stiffness is given for the long waves.", "The remaining notes are on the crystal's structure and ground state.", "The magnetic order is undecided, since the lowest states are too close to rank with confidence.", "The gap depends on the order: in r²SCAN and on the same k-points, another state, with opposed spins and no net moment, has a gap that is 0.08 eV wider."]}, "run_times": {"this_property": ["r²SCAN single point, 21 runs (spin-polarised): from 47 s (24 atoms, 36 k-points) to 14 min (24 atoms, 40 k-points) on 16 vCPUs (Intel Xeon), summing to 68 min.", "r²SCAN single point, 11 runs (24 atoms, 32 k-points, spin-polarised): 21 to 56 s each on 16 vCPUs (Intel Xeon), summing to 6.1 min.", "r²SCAN single point, with its SCF unconverged (24 atoms, 40 k-points, spin-polarised): 4.7 min on 16 vCPUs (Intel Xeon).", "UppASD, classical Heisenberg Monte Carlo temperature scan with the model's ground state and spin waves (3 spins and 2 couplings per cell, supercells of some thousands of spins): 23 s on 16 vCPUs (Intel Xeon).", "Together these used 21 vCPU-hours."]}}